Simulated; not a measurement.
{"formula": "Tl2LaPmS4", "space_group": "P2/m", "property": "Bader charges", "method": {"name": "r²SCAN+rVV10, with Bader's analysis of the density", "program": "our DFT code", "known_error": "In our tests on ten compounds of lanthanides with 4f in the core, our DFT code's charge on the lanthanide was 0.03 to 0.08 e higher than VASP's, and no other element's differed by more."}, "notes": ["A Bader charge is not an oxidation state: in a salt it's usually smaller, and in an alloy it also counts how the atoms share the space.", "Our own script averages the atoms' charges, and gives any maximum of the density on a bond between two like atoms of a non-metal or metalloid to those atoms.", "The values leave out spin–orbit coupling.", "The remaining notes are on the crystal's structure and ground state.", "Pm is calculated as trivalent, with its 4f electrons held in the core, so their moment and levels are left out. Its PAW file is pslibrary's, regenerated with an added f projector that was set by agreement with VASP.", "The gap in r²SCAN+rVV10 is typically 20 to 30% too narrow, by our tests.", "The ground state's values with spin–orbit coupling are our DFT code's without it, plus the changes that VASP finds in r²SCAN, since our DFT code can't add it with our PAW files that hold 4f electrons in the core."], "structure": {"cell": {"a": 7.246, "b": 4.181, "c": 7.783, "beta": 108.05}, "sites": [["Tl", "1a", 0, 0, 0], ["Tl", "1e", 0.5, 0.5, 0], ["La", "1f", 0, 0.5, 0.5], ["Pm", "1g", 0.5, 0, 0.5], ["S", "2m", 0.2417, 0, 0.7079], ["S", "2n", 0.2699, 0.5, 0.2936]], "relaxed_in": "r²SCAN+rVV10", "starting_structure": "a calculated one from the Alexandria database"}, "values": {"mean_charges_e": {"Tl": 0.6, "La": 1.9, "Pm": 1.94, "S": -1.26}, "mean_basin_volumes_Å3": {"Tl": 30.8, "La": 21.1, "Pm": 18.7, "S": 30.7}}, "ground_state": {"method": "r²SCAN+rVV10", "program": "our DFT code", "energy_above_hull_meV_per_atom": 7, "magnetic_order_without_4f_moments": "none"}, "run_times": {"this_property": ["Our DFT code, r²SCAN+rVV10 single point with Bader charges (8 atoms, 168 k-points): 35 s on 4 vCPUs (Intel Xeon)."]}}